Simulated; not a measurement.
{"formula": "LiAsSe2", "space_group": "Cc", "property": "point defect", "of": {"defect": "F on Se's site", "site": ["Se", "4a", 0.0136, 0.2634, 0.5193]}, "method": {"name": "HSE06 supercell at one k-point, with the atoms held where r²SCAN left them after a search in PBEsol, and corrected for its size", "program": "VASP 6.6.1, with our DFT code for the band gap and the permittivities, and pydefect 0.10.1 for the correction"}, "notes": ["Only the nearest neighbours are listed, so longer bonds may be left out."], "caution": "Some of these results are doubtful; see the notes after them.", "structure": {"cell": {"a": 12.48, "b": 5.612, "c": 5.637, "beta": 112.72}, "sites": [["Li", "4a", 0, 0.2323, 0], ["As", "4a", 0.2155, 0.283, 0.6711], ["Se", "4a", 0.0136, 0.2634, 0.5193], ["Se", "4a", 0.2574, 0.2869, 0.2768]], "relaxed_in": "r²SCAN", "starting_structure": "a measured one from the Crystallography Open Database"}, "values": {"host_band_gap_eV": 1.28, "stable_charges": [1, 0], "transition_levels": [{"charges": "+1/0", "above_valence_band_eV": null, "below_conduction_band_eV": null}]}, "ground_state": {"method": "r²SCAN", "program": "our DFT code", "energy_above_hull_meV_per_atom": 0, "magnetic_order": "none"}, "notes_on_the_results": {"notes": ["Charges from +1 to −1 were calculated, in a supercell of 48 atoms whose images lie 10.7 Å apart. There, at one mean-value k-point, away from Γ, VASP relaxed 13 defect structures with PBEsol, and then, with r²SCAN, the best at each charge that the defect held. A relaxation stops, often at its first step in the second functional, once it is predicted to gain under 4 meV more in the first or 8 meV in the second, and that gain is counted. One that runs out of steps may have up to 50 meV left. The size correction (after Kumagai and Oba) uses a static permittivity of 10.9 to 18.7 by axis. Of two sites it is on the one that is lowest at a charge of +1, by 0.40 eV in PBEsol. Its other charges were started only there, and on another site its levels may differ.", "VASP then ran HSE06 on two of the defect's structures and on the perfect cell, with the atoms held. Those are the states that were stable in r²SCAN or might become so, and the hybrid hasn't tested any other charge. The valence-band top is the perfect cell's highest level, moved by r²SCAN's step from its k-point to the true top, and the gap of 1.3 eV is HSE06's by our DFT code.", "A carrier is widely spread in the hybrid. In so small a cell its exchange with itself and the size correction then make its level too deep, so that isn't settled.", "As the Fermi level rises through the gap, the defect's charge goes from +1 to 0. (+1/0) isn't settled, and came out 1.17 eV above the valence-band top and 0.11 eV below the conduction-band bottom. No negative state was found to be stable in the gap.", "Counting from the valence-band top, the study from r²SCAN's energies, in the same gap, has (+1/0) shallow, about 0.022 eV from the conduction-band bottom by a hydrogen-like model.", "At a charge of +1, it has 3 Li at 1.84 to 1.87 Å, where Se had 1 As at 2.33 Å and 4 Li at 2.79 to 2.87 Å (of which 1 Li is now 3.78 Å away and 1 As is now 3.41 Å away), and lies 0.6 Å off the site, and one Li atom has moved 1.2 Å towards the defect's site. At a charge of 0, with one unpaired electron and 47% of the atoms' spin on three As, it has 3 Li at 1.85 Å, where Se had 1 As at 2.33 Å and 4 Li at 2.79 to 2.87 Å (of which 1 Li is now 3.76 Å away and 1 As is now 3.39 Å away), and lies 0.6 Å off the site, and one Li atom has moved 1.2 Å towards the defect's site.", "At a charge of 0 a carrier has a wide orbital, which in so small a cell gains up to 0.12 eV too much by exchange with itself, so it may be bound that much less.", "At a charge of −1 the extra electrons spread widely from each of the search's usual starting structures that settled in PBEsol, whose conduction band lies too low. So four distorted starting structures were relaxed again at a k-point where that band lies 0.84 eV higher. None gave a settled structure with those electrons localised in the gap. A DX centre isn't ruled out.", "The remaining notes are on the crystal's structure and ground state.", "Learned potentials relaxed some other structures of this formula and put them higher, and DFT didn't calculate them, so one may still be lower.", "At its size, the gap in r²SCAN is typically 20 to 40% too narrow, by our tests, and can be under half the real one."], "on_the_method": {"known_error": "Twenty donors' levels were 0.13 eV from measured ones on average, but the eight deeper than 0.1 eV were 0.3 off and the worst 1.2."}}, "run_times": {"this_property": ["Our DFT code, r²SCAN single point (8 atoms, 48 k-points): 11 s on 4 vCPUs (AMD EPYC).", "Our DFT code, HSE06 single point with band energies (8 atoms, 100 k-points, bands at 3 k-points): 2.2 min on 16 vCPUs (AMD EPYC).", "Our DFT code, r²SCAN single point with band energies (8 atoms, 5×5×5 k-mesh, bands at 4 k-points): 14 s on 4 vCPUs (AMD EPYC).", "Our DFT code, r²SCAN DFPT Γ-point phonons, permittivity and Born charges with their ground state (8 atoms, 128 k-points, 432-point k-mesh for the density and further k-points of its own for the field's response): 2.6 min on 16 vCPUs (AMD EPYC).", "pydefect, finite-size charge corrections, 13 runs: 2 to 4 s each on 4 vCPUs (AMD EPYC), summing to 44 s.", "Its runs, timed or not, include those on the perfect crystal, and the semilocal search for the defect's structures."]}}